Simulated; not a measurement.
{"material": "amorphous Si₅₉Al₂₆Mg₁₅ oxide", "family": "silicate glasses and oxynitrides", "design": {"base": "Si", "second": "Al", "second_percent": 26, "third": "Mg", "third_percent": 15, "fourth": null, "fourth_percent": 0, "nitrogen": 0}, "nominal_atomic_percent": {"Al": 9.56, "Mg": 5.51, "O": 63.24, "Si": 21.69}, "method": "One cell of this glass, which learned potentials quenched from the melt and DFT then relaxed. One cell's values scatter about the glass's. Springs kept the hot anions from pairing. So fast a quench leaves more disorder than a real glass has, and the composition may really crystallise or unmix. VASP then calculated the cells in r²SCAN+rVV10 at one k-point, without spin. A cell counts as relaxed if no force is over 0.15 eV/Å. A learned potential proposes how the ions follow a strain or a field, and directions in which it slides are pinned. That can leave one cell's modulus a fifth too high. The moduli are Voigt's averages, an upper bound. Neighbours are counted within 1.32 times the cation's usual distance to its three nearest anions, and their means are over the cations. The mean bond length averages each kind of bond's median. The formation energy is from the elements' crystals and molecules, whose runs had their own cutoff and k-meshes, with no correction. The electrons' responses are plain r²SCAN's. The spectrum is of independent electrons on a finer mesh, with the empty bands raised by HSE06's shift. Tauc's line is fitted where α is 30,000 to 200,000 per cm, and no gap is given where it ends well below the cells' lowest transitions. The index is at 633 nm, from ε∞ in a finite field, with that spectrum's dispersion.", "check_against_measurements": {"summary": "Against measurements on dense films and bulk glasses of oxides and oxynitrides, this method's mean error, and its root-mean-square error in a change, were: density 1% low and 5% (45 cases); Young's modulus 18% low and 21% (29 cases); index 1% high and 3% (34 cases); dielectric constant κ 3% low and 37% (76 cases); Tauc gap 13% low and 23% (31 cases, and 1 with no value). Over amorphous materials of all sorts, they were 1% high and 2% for 50 bond lengths, and 1% high and 13% for 53 coordination numbers. No formation energy or thermal conductivity was compared.", "properties": {"density": {"bar": "met", "least_change_taken_as_resolved": "12%"}, "Young's modulus": {"bar": "missed, with an error in a change of 21% (23% among films), against a bar of 11% and 64% for predicting no change", "least_change_taken_as_resolved": "26%"}, "refractive index": {"bar": "missed, with an error in a change of 4.1% among films, against a bar of 3.5% and 19% for predicting no change", "least_change_taken_as_resolved": "7%"}, "dielectric constant κ": {"bar": "missed, with an error in a change of 37% (45% among films), against a bar of 15% and 90% for predicting no change", "least_change_taken_as_resolved": "57%"}, "Tauc gap": {"bar": "missed, with an error in a change of 23%, against a bar of 9% and 39% for predicting no change", "least_change_taken_as_resolved": "26%"}, "mean bond length": {"bar": "missed, with an error in a change of 2.7% among films, against a bar of 2% and 22% for predicting no change", "least_change_taken_as_resolved": "4%"}, "mean coordination number": {"bar": "missed, with an error in a change of 13% (15% among films), against a bar of 10% and 69% for predicting no change", "least_change_taken_as_resolved": "17%"}}}, "atoms_in_the_cell": {"Al": 10, "Mg": 5, "O": 64, "Si": 22}, "density_g_per_cm3": 2.664, "mean_coordination": 4.216, "mean_bond_length_angstrom": 1.738, "formation_energy_ev_per_atom": -2.999, "static_dielectric_constant": 6.534, "refractive_index": 1.567, "tauc_gap_ev": 6.366, "electronic_dielectric_constant": 2.425, "hse06_gap_between_levels_at_gamma_ev": 5.875, "failures": ["It gave no elastic constants. They came out unstable, which this method's noise can cause."], "structure_from_the_learned_potential": {"cubic_cell_side_angstrom": 10.807, "positions_angstrom": {"Al": [[4.982, 10.193, 8.134], [9.993, 3.779, 1.478], [8.821, 7.788, 9.661], [4.83, 4.102, 10.58], [3.112, 2.191, 9.611], [0.851, 2.052, 2.233], [4.719, 5.975, 2.319], [10.139, 5.766, 4.178], [2.178, 4.857, 0.614], [5.339, 10.553, 0.95]], "Mg": [[9.251, 7.069, 6.811], [7.962, 5.571, 1.69], [8.137, 10.029, 5.328], [7.228, 0.028, 3.047], [3.555, 3.957, 6.888]], "O": [[9.46, 7.359, 4.232], [10.755, 0.578, 4.408], [5.487, 7.358, 5.206], [5.149, 5.051, 3.735], [5.815, 10.642, 10.076], [9.624, 5.338, 5.883], [3.68, 10.394, 1.228], [0.522, 5.426, 9.236], [8.96, 6.243, 8.726], [7.529, 2.021, 9.76], [1.702, 9.155, 0.089], [8.178, 1.085, 4.393], [0.977, 6.247, 4.428], [0.103, 8.371, 2.205], [6.615, 6.324, 7.305], [2.92, 7.257, 5.727], [3.107, 2.184, 7.852], [9.733, 0.81, 9.0], [9.629, 3.492, 8.945], [6.228, 10.266, 4.703], [1.766, 2.406, 3.633], [3.412, 9.828, 8.836], [8.431, 7.585, 1.864], [4.173, 0.126, 6.371], [2.444, 5.243, 7.498], [7.741, 3.94, 7.286], [5.828, 0.96, 7.942], [6.043, 2.711, 3.849], [1.168, 0.428, 1.773], [9.645, 2.32, 0.458], [4.014, 0.745, 3.843], [5.424, 4.202, 6.256], [3.98, 2.803, 2.432], [8.759, 9.674, 3.384], [1.646, 0.559, 6.302], [6.081, 1.135, 1.808], [4.875, 2.239, 10.116], [0.992, 3.667, 1.323], [3.774, 9.23, 4.466], [10.029, 2.43, 2.875], [9.275, 4.984, 0.239], [0.789, 9.774, 8.501], [0.558, 7.061, 6.974], [9.493, 4.947, 2.764], [6.103, 3.776, 1.199], [2.19, 0.941, 10.294], [2.144, 7.485, 8.959], [10.294, 7.83, 10.541], [0.916, 8.958, 5.236], [3.741, 7.124, 3.116], [5.604, 8.771, 7.464], [7.572, 4.47, 4.789], [6.221, 6.605, 1.611], [3.419, 2.536, 5.447], [3.935, 5.237, 0.947], [9.971, 10.421, 6.593], [9.623, 2.819, 5.545], [7.838, 8.27, 6.167], [2.968, 3.83, 10.144], [7.28, 7.944, 10.418], [9.042, 9.034, 8.486], [5.576, 4.509, 8.951], [1.48, 6.459, 0.87], [6.352, 9.347, 1.736]], "Si": [[6.361, 4.768, 7.581], [0.665, 7.817, 0.789], [3.298, 2.171, 3.784], [1.331, 7.37, 5.501], [1.454, 6.238, 8.159], [5.613, 2.637, 2.258], [9.16, 2.142, 9.76], [8.661, 4.053, 5.942], [3.04, 1.296, 6.513], [6.119, 1.337, 9.459], [2.066, 9.071, 9.182], [9.445, 8.321, 2.958], [6.985, 7.98, 1.174], [0.493, 10.475, 5.596], [10.062, 10.231, 8.246], [6.011, 4.128, 4.664], [4.677, 10.468, 4.83], [9.767, 5.026, 9.481], [6.363, 7.745, 6.523], [4.014, 7.654, 4.589], [9.603, 1.743, 4.298], [2.215, 10.713, 0.717]]}}, "structure_relaxed_by_dft": {"cubic_cell_side_angstrom": 10.822, "positions_angstrom": {"Al": [[4.982, 10.217, 8.131], [10.012, 3.8, 1.479], [8.834, 7.81, 9.665], [4.834, 4.106, 10.597], [3.115, 2.197, 9.622], [0.85, 2.059, 2.23], [4.728, 5.979, 2.327], [10.151, 5.764, 4.185], [2.189, 4.863, 0.618], [5.347, 10.563, 0.957]], "Mg": [[9.271, 7.075, 6.8], [7.962, 5.565, 1.692], [8.147, 10.047, 5.341], [7.237, 0.013, 3.051], [3.549, 3.957, 6.888]], "O": [[9.483, 7.363, 4.247], [10.766, 0.574, 4.412], [5.5, 7.375, 5.21], [5.174, 5.053, 3.734], [5.818, 10.66, 10.097], [9.63, 5.335, 5.887], [3.685, 10.391, 1.232], [0.517, 5.444, 9.239], [8.975, 6.269, 8.727], [7.544, 2.017, 9.782], [1.702, 9.169, 0.084], [8.186, 1.085, 4.391], [0.976, 6.246, 4.435], [0.102, 8.379, 2.204], [6.614, 6.332, 7.309], [2.924, 7.268, 5.733], [3.113, 2.184, 7.861], [9.769, 0.841, 9.005], [9.633, 3.512, 8.953], [6.237, 10.28, 4.707], [1.763, 2.4, 3.637], [3.417, 9.84, 8.834], [8.44, 7.585, 1.883], [4.186, 0.13, 6.384], [2.457, 5.259, 7.507], [7.746, 3.947, 7.303], [5.844, 0.964, 7.957], [6.034, 2.702, 3.864], [1.165, 0.432, 1.768], [9.668, 2.344, 0.457], [4.012, 0.743, 3.854], [5.424, 4.206, 6.269], [3.98, 2.798, 2.431], [8.771, 9.678, 3.399], [1.657, 0.551, 6.302], [6.081, 1.13, 1.819], [4.881, 2.248, 10.125], [1.0, 3.679, 1.335], [3.779, 9.243, 4.484], [10.048, 2.441, 2.882], [9.293, 5.006, 0.238], [0.787, 9.791, 8.514], [0.557, 7.065, 6.976], [9.502, 4.957, 2.768], [6.11, 3.771, 1.203], [2.209, 0.936, 10.308], [2.142, 7.501, 8.963], [10.306, 7.852, 10.55], [0.912, 8.968, 5.241], [3.753, 7.13, 3.125], [5.619, 8.796, 7.469], [7.581, 4.449, 4.802], [6.224, 6.614, 1.621], [3.419, 2.54, 5.451], [3.941, 5.239, 0.956], [9.992, 10.439, 6.606], [9.636, 2.81, 5.559], [7.857, 8.281, 6.18], [2.968, 3.835, 10.162], [7.302, 7.946, 10.443], [9.039, 9.087, 8.522], [5.595, 4.52, 8.979], [1.485, 6.468, 0.852], [6.373, 9.363, 1.736]], "Si": [[6.364, 4.776, 7.596], [0.666, 7.829, 0.781], [3.297, 2.17, 3.789], [1.333, 7.379, 5.503], [1.456, 6.25, 8.166], [5.617, 2.635, 2.267], [9.175, 2.16, 9.773], [8.671, 4.044, 5.959], [3.045, 1.298, 6.52], [6.129, 1.339, 9.48], [2.069, 9.087, 9.19], [9.462, 8.325, 2.967], [6.998, 7.984, 1.183], [0.495, 10.487, 5.6], [10.078, 10.263, 8.262], [6.016, 4.122, 4.677], [4.683, 10.483, 4.841], [9.777, 5.048, 9.489], [6.375, 7.759, 6.533], [4.023, 7.666, 4.598], [9.616, 1.743, 4.298], [2.222, 10.723, 0.72]]}}, "run_times": ["melt and quench on the learned potential PET-MAD-S 1.6 (with VASP's single points, to correct its pressure), 6 runs (98 to 103 atoms): 6,030 to 7,673 s each on 4 vCPUs (AMD EPYC).", "r²SCAN+rVV10 relaxation in VASP, 6 runs (98 to 103 atoms): 212 to 540 s each on 16 vCPUs (AMD EPYC, Intel Xeon).", "r²SCAN response to a field in VASP, 4 runs (101 to 103 atoms): 1,126 to 1,630 s each on 16 vCPUs (AMD EPYC).", "r²SCAN+rVV10 force constants in VASP, 4 runs (101 to 103 atoms): 408 to 841 s each on 16 vCPUs (AMD EPYC).", "r²SCAN+rVV10 elastic constants in VASP, 5 runs (98 to 103 atoms): 716 to 1,511 s each on 16 vCPUs (AMD EPYC).", "HSE06 levels in VASP, 4 runs (101 to 103 atoms): 93 to 188 s each on 16 vCPUs (AMD EPYC).", "r²SCAN optical spectrum in VASP, 4 runs (101 to 103 atoms): 401 to 629 s each on 16 vCPUs (AMD EPYC).", "r²SCAN response to a field in VASP (again, by damped steps, as the Born charges had missed their sum rule) (103 atoms): 2,940 s on 16 vCPUs (AMD EPYC).", "r²SCAN+rVV10 elastic constants in VASP, with no result: 584 s on 16 vCPUs (Intel Xeon)."]}